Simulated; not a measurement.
{"formula": "YPtSn", "space_group": "P-62m", "property": "electric field gradients and quadrupole couplings", "method": {"name": "r²SCAN", "program": "dft", "known_error": "In our tests on 74 crystals, 83 quadrupole couplings of various elements lay typically 10% from the measured ones, and within 25% four times in five, though small ones can be far off."}, "notes": ["The gradients are for atoms at rest. Vzz is the tensor's principal value of largest size. A site's number counts its element's sites in the structure's order.", "Spin–orbit coupling is left out, which can move the gradients at and beside Pt and Sn. In our tests it moved some heavy elements' by next to nothing, and Bi's in Bi₂Se₃ by over half."], "caution": "Some of these results are doubtful; see the notes after them.", "values": {"sites": {"Y": {"Vzz_1e21_V_per_m2": 3.36, "asymmetry": 0.84}, "Pt1": {"Vzz_1e21_V_per_m2": null}, "Pt2": {"Vzz_1e21_V_per_m2": null}, "Sn": {"Vzz_1e21_V_per_m2": 7.54, "asymmetry": 0.57, "Vzz_axis": "at right angles to c"}}}, "structure": {"cell": {"a": 7.482, "c": 4.018}, "sites": [["Y", "3f", 0.4054, 0, 0], ["Pt", "1a", 0, 0, 0], ["Pt", "2d", "1/3", "2/3", 0.5], ["Sn", "3g", 0.7414, 0, 0.5]], "relaxed_in": "r²SCAN", "starting_structure": "a calculated one from the Open Quantum Materials Database"}, "ground_state": {"method": "r²SCAN", "program": "dft", "energy_above_hull_meV_per_atom": 0, "magnetic_order": "none"}, "notes_on_the_results": {"notes": ["In 10²¹ V/m², Vzz comes out as +4.07 (asymmetry 0.00) at Pt1 and +27.7 (asymmetry 0.00) at Pt2. That isn't given as a value, since it's what is left of large parts that cancel, on which our codes have disagreed.", "By Löwdin's projections, Sn's p orbital along the axis of Vzz holds 0.92 electrons, and the two across it 1.04 each on average. These counts move charge from anions to cations, so they compare only between sites with like neighbours, and to about 0.03 electron. So small an imbalance says little about the gradient.", "At Y, a coarser mesh of k-points may change the gradient by up to a quarter, or by 0.04 × 10²¹ V/m² where it is small.", "Where the asymmetry is near 1, Vzz's sign and axis say little."]}, "run_times": {"this_property": ["r²SCAN single point with electric field gradients (9 atoms, 2,420 k-points): 18 s on 16 vCPUs (AMD EPYC).", "r²SCAN single point with electric field gradients (9 atoms, 1,296 k-points): 25 s on 4 vCPUs (AMD EPYC).", "r²SCAN single point (9 atoms, 588 k-points): 18 s on 4 vCPUs (AMD EPYC).", "Together these used 7.7 vCPU-minutes."]}}